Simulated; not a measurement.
{"formula": "La2NiInO6", "space_group": "P2_1/c", "property": "band gap", "method": {"name": "HSE06, without phonons or spin–orbit coupling", "program": "dft", "known_error": "In our tests on 44 magnetic insulators of 3d metals, HSE06 missed the measured gap, mostly an edge of absorption, by 0.7 eV on average, and was usually too wide."}, "notes": ["The least direct gap is taken within one spin.", "HSE06's band edges were sought on its k-mesh, at points where the ground state's bands lie at or near their edges, and where its own levels pointed to a narrower gap. So a place that symmetry doesn't fix is usually taken from those bands, and is only rough.", "HSE06 can hold up moments and open a false gap in a compound that is really a metal, as many with one d electron or a mixed valence are.", "HSE06 with spin–orbit coupling isn't set up here for magnets.", "Spin–orbit coupling, which is left out, may change this gap.", "Coordinates of k are in the reciprocal axes of the conventional cell.", "The remaining notes are on the crystal's structure and ground state.", "r²SCAN+U can choose the wrong magnetic order, or give one to a crystal that really has none."], "values": {"band_gap_eV": 1.79, "gap_type": "indirect", "valence_top_at": "Γ", "conduction_bottom_at": "zone-boundary point k = (0.5, 0.5, 0)", "least_direct_gap_eV": 2.19, "least_direct_gap_at": "near k = (0, 0.41, 0)", "band_gap_with_spin_orbit_eV": null, "sizes_of_the_largest_moments_within_atomic_spheres_μB": {"Ni": 0.94}}, "structure": {"cell": {"a": 5.577, "b": 5.589, "c": 9.772, "beta": 122.52}, "sites": [["La", "4e", 0.2329, 0.0387, 0.7455], ["Ni", "2a", 0, 0, 0], ["In", "2d", 0.5, 0, 0.5], ["O", "4e", 0.1466, 0.2263, 0.4501], ["O", "4e", 0.2161, 0.7014, 0.4471], ["O", "4e", 0.3424, 0.0218, 0.2501]], "relaxed_in": "r²SCAN+U (U = 2.4 eV on Ni)", "starting_structure": "a calculated one from the Alexandria database"}, "ground_state": {"method": "r²SCAN+U", "program": "dft", "energy_above_hull_meV_per_atom": 52, "band_gap_eV": 0.5, "magnetic_order": "ferromagnetic"}, "notes_on_the_results": {"notes": ["Both edges belong to the majority spin.", "The remaining notes are on the crystal's structure and ground state.", "The gap depends on the magnetic order: on the k-points of the final runs in r²SCAN+U, an order with opposed spins at +6.0 meV per Ni has a gap about 0.4 eV wider than the given order's."]}, "run_times": {"this_property": ["HSE06 single point with band energies, 2 runs (20 atoms, 36 k-points, spin-polarised): 78 s (bands at 1 k-point) and 2.8 min (bands at 6 k-points) on 16 vCPUs (AMD EPYC)."]}}